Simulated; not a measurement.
{"formula": "AgIn5S8", "space_group": "F-43m", "property": "point defect", "of": {"defect": "interstitial In"}, "method": {"name": "r²SCAN supercell at one k-point, searched from several starting structures in PBEsol, corrected for its size, and set against HSE06's band edges", "program": "VASP 6.6.1, with our DFT code for the band edges and the permittivity, and pydefect 0.10.1 for the correction"}, "notes": ["The remaining notes are on the crystal's structure and ground state.", "r²SCAN puts Cu's and Ag's filled d levels too high, so such a compound's gap is typically 0.6 to 1.1 eV too narrow, and can close."], "caution": "Some of these results are doubtful; see the notes after them.", "structure": {"cell": {"a": 10.882}, "sites": [["Ag", "4a", 0, 0, 0], ["In", "4c", 0.25, 0.25, 0.25], ["In", "16e", 0.6309, 0.6309, 0.6309], ["S", "16e", 0.3839, 0.3839, 0.3839], ["S", "16e", 0.8676, 0.8676, 0.8676]], "relaxed_in": "r²SCAN", "starting_structure": "a calculated one from the Materials Project"}, "values": {"host_band_gap_eV": 0.95, "stable_charges": [3, 2, 1, 0], "further_charges_may_be_stable": true, "transition_levels": [{"charges": "+3/+2", "above_valence_band_eV": 0.85, "below_conduction_band_eV": 0.1, "kind": "shallow donor"}, {"charges": "+2/+1", "above_valence_band_eV": 0.9, "below_conduction_band_eV": 0.05, "kind": "shallow donor"}, {"charges": "+1/0", "above_valence_band_eV": 0.94, "below_conduction_band_eV": 0.01, "kind": "shallow donor"}], "formation_energy_with_fermi_level_at_valence_band_top_eV": {"+3": -1.63, "+2": -0.78, "+1": 0.12, "0": 1.06}, "formation_energy_with_fermi_level_in_mid_gap_eV": -0.2, "growth_for_these_energies": {"favours_the_defect": "most", "chemical_potentials_from_elements_at_0_K_eV": {"In": -0.36}, "in_equilibrium_with": ["elemental Ag", "solid InS from the Materials Project"]}, "opposite_growth": {"chemical_potentials_from_elements_at_0_K_eV": {"In": -1.96}, "in_equilibrium_with": ["elemental S", "solid AgInS₂ from the Materials Project"], "adds_to_formation_energy_eV": 1.6}}, "ground_state": {"method": "r²SCAN", "program": "our DFT code", "energy_above_hull_meV_per_atom": 0, "magnetic_order": "none"}, "notes_on_the_results": {"notes": ["Charges from +3 to +1 were calculated, in a supercell of 56 atoms whose images lie 10.9 Å apart. There, at one mean-value k-point, away from Γ, VASP relaxed ten defect structures with PBEsol, and then, with r²SCAN, the best at each charge that the defect held. A relaxation stops, often at its first step in the second functional, once it is predicted to gain under 4 meV more in the first or 8 meV in the second, and that gain is counted. One that runs out of steps may have up to 50 meV left. The size correction (after Kumagai and Oba) uses a static permittivity of 12.8, from our DFT code's perturbation theory with r²SCAN. That functional gives this crystal a direct gap of only 0.51 eV, so the permittivity is a rough one, from a coarse k-mesh that avoids the points of high symmetry.", "Aligned by the mean electrostatic potential, HSE06's valence-band top lies 0.45 eV below r²SCAN's, and its conduction-band bottom 0.08 eV above r²SCAN's, whose gap is 0.43 eV with the supercell's settings. Unless it is said below, a deep level stays put while those edges move, so its depth changes by that edge's shift.", "The level (+3/+2) is shallow: no deeper state of its electron was found by a search that began in PBEsol, and a hydrogen-like model with a calculated band mass of 0.14 free-electron masses binds it by roughly 0.1 eV. The level (+2/+1) is shallow: no deeper state of its electron was found by a search that began in PBEsol, and a hydrogen-like model with a calculated band mass of 0.14 free-electron masses binds it by roughly 0.046 eV. The level (+1/0) is shallow: no supercell had that charge, and a hydrogen-like model with a calculated band mass of 0.14 free-electron masses binds it by roughly 0.011 eV.", "At a charge of +3, it has 3 S at 2.42 to 2.50 Å, and one Ag atom has moved 1.9 Å away from it.", "At a charge of +1 it or the atoms near it can rearrange, but the best such structure that was found misses being stable by 0.09 eV where it comes nearest: it has 3 S at 2.52 to 2.64 Å, 1 In at 2.91 Å and 1 Ag at 2.98 Å, and one Ag atom has moved 1.7 Å away from it.", "From its element at 0 K, whatever else that would form, it costs 0.36 eV less.", "No run was made at a charge of 0, so a deeper state there isn't ruled out. No run was made at a negative charge, since the search stops where PBEsol shows no level of the defect's own for more electrons, so such a state isn't ruled out.", "With the Fermi level less than 0.54 eV above the valence-band top its energy is below zero, so it would form until it had pushed the Fermi level back.", "The size correction reaches 1.7 eV, so the energy at a charge of +3 is less sure. Only its likeliest places were calculated, so a lower one may have been missed. Only the nearest neighbours are listed, so longer bonds may be left out.", "The remaining notes are on the crystal's structure and ground state.", "Learned potentials relaxed some other structures of this formula and put them higher, and DFT didn't calculate them, so one may still be lower."], "on_the_method": {"known_error": "This sort of defect wasn't checked systematically, but donors' levels deeper than 0.1 eV were 0.4 eV from measured ones on average, and anion vacancies' 0.6 eV; formation energies were 0.5 eV off for Schottky and Frenkel pairs, nearly all in halides, and a like calculation of neutral oxygen vacancies was 0.8 eV off."}}, "run_times": {"this_property": ["Our DFT code, r²SCAN single point (14 atoms, 3×3×3 k-mesh): 5 s on 4 vCPUs (AMD EPYC 9R45).", "Our DFT code, HSE06 single point with band energies (14 atoms, 4×4×4 k-mesh, bands at 1 k-point): 77 s on 16 vCPUs (Intel Xeon).", "Our DFT code, HSE06 single point (14 atoms, 4×4×4 k-mesh): 43 s on 16 vCPUs (Intel Xeon).", "Our DFT code, r²SCAN single point with band energies (14 atoms, 4×4×4 k-mesh, bands at 4 k-points): 20 s on 4 vCPUs (Intel Xeon).", "Our DFT code, r²SCAN DFPT permittivity and Born charges with their ground state (14 atoms, 3×3×3 k-mesh): 5.4 min on 4 vCPUs (Intel Xeon).", "Our DFT code, r²SCAN DFPT Γ-point phonons with their ground state (14 atoms, 3×3×3 k-mesh): 10 min on 16 vCPUs (Intel Xeon).", "pydefect, finite-size charge corrections, 13 runs: 2 to 3 s each on 4 vCPUs (Intel Xeon), summing to 27 s.", "Its runs, timed or not, include those on the perfect crystal, and any on an element, but not those behind its hull of competing phases."]}}